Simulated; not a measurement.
{"formula": "Cs5As2Cl2", "space_group": "Cmce", "property": "magnetic ground state among collinear orders", "method": {"name": "r²SCAN+rVV10", "program": "dft", "known_error": "On insulators without a U in our tests, it told rightly whether a magnet has a net moment or is an antiferromagnet in 124 of 135, missed measured ordered moments by 0.4 μB on average, and gave an order to 9 of 22 that really have none. Its competing phases and elements may have used any of our builds. Put on one zero, their energies agreed within 0.13 meV per atom in nine of ten, but about one magnetic run in fifty ended in another state."}, "notes": ["The moments are spins alone, and a site's is that within a sphere whose radius is about 0.4 of its atom's shortest bond."], "caution": "Some of these results are doubtful; see the notes after them.", "structure": {"cell": {"a": 18.199, "b": 8.901, "c": 8.928}, "sites": [["Cs", "4a", 0, 0, 0], ["Cs", "16g", 0.1446, 0.1755, 0.3266], ["As", "8f", 0, 0.095, 0.595], ["Cl", "8d", 0.2027, 0, 0]], "relaxed_in": "r²SCAN+rVV10", "starting_structure": "a calculated one from the Alexandria database"}, "values": {"magnetic_order": "antiferromagnetic", "kind_of_order_is_decided_in_this_method": true, "net_moment_μB_per_formula_unit": 0.0, "site_moments_μB": {"As": [0.14, -0.14]}, "list_of_orders": [{"order": "the ground state's order (spins opposed in half of the As–As pairs at 5.26 Å and half at 9.49 Å)", "energy_meV_per_magnetic_atom": -15.0}, {"order": "spins opposed in all of the As–As pairs at 5.26 Å and all at 9.49 Å", "energy_meV_per_magnetic_atom": -0.2}, {"order": "spins opposed in all of the As–As pairs at 5.26 Å and none at 9.49 Å", "energy_meV_per_magnetic_atom": -0.2}, {"order": "spins opposed in none of the As–As pairs at 5.26 Å and all at 9.49 Å", "energy_meV_per_magnetic_atom": 0.0}, {"order": "parallel spins", "energy_meV_per_magnetic_atom": 0}]}, "ground_state": {"method": "r²SCAN+rVV10", "program": "dft", "energy_above_hull_meV_per_atom": 16}, "notes_on_the_results": {"notes": ["By their coarse meshes of k-points, the list's energies can be several meV off.", "Spins are parallel out to 2.40 Å, and opposed in half of the As–As pairs at 5.24 Å and in all at 7.41 Å. The spins form alternating (111) layers, 1.1 to 3.7 Å apart.", "This is the lowest state found from 12 collinear starts. The list's distances and energies, per As, are from rougher runs with fewer k-points, on the structure relaxed from parallel spins. With the two compared states relaxed and with the full k-points, this state lies 15.7 meV per As below parallel spins. The list leaves out the state without moments, which lies at +46. In the list, the states at −0.2, 0.0 and 0 are metals.", "In r²SCAN+rVV10, a gap as narrow as this crystal's is often half the real one, or less."]}}